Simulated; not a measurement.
{"formula": "Ca3AgAl3Si2", "space_group": "P-62m", "property": "relaxed structure and formation energy", "method": {"name": "r²SCAN", "program": "dft", "known_error": "On alloys and other crystals with few anions or none in our tests, it missed measured formation enthalpies by 0.05 eV per atom and volumes by 1.5% on average. Its competing phases and elements may have used one too. Put on one zero, their energies agreed within 0.13 meV per atom in nine of ten, but about one magnetic run in fifty ended in another state."}, "notes": ["A learned potential took the relaxation's first steps, and DFT finished it. No distortion of lower symmetry was looked for, except any that an order of spins or orbitals brings, so the crystal may be unstable against one.", "The hull is built from a list of measured and predicted phases of these elements, in the same method. Most of those were relaxed by a learned potential and then loosely by DFT, which in a few left the potential's cell as it was.", "In our tests the cohesive energies of 22 transition metals missed by 0.4 eV per atom on average, and a compound carries its elements' errors in proportion.", "The states at the Fermi level are averaged over about 0.1 eV.", "The formation energy is relative to fcc Ca, fcc Ag, fcc Al and diamond Si.", "Our list of phases has no other structure of this formula, so none was compared."], "values": {"formation_energy_eV_per_atom": -0.462, "energy_above_hull_meV_per_atom": 0, "cohesive_energy_eV_per_atom": 3.71, "band_gap_eV": 0.0, "states_at_fermi_level_per_eV_per_atom": 0.19, "unenhanced_sommerfeld_coefficient_mJ_per_K2_per_mol_of_atoms": 0.45, "density_g_per_cm3": 3.27, "volume_Å3_per_atom": 20.6, "magnetic_order": "none", "dimensions_of_bonding": 3, "is_polar": false, "nearest_neighbours_Å": {"Al–Si": 2.68, "Ag–Al": 2.79, "Ca–Ag": 2.97}, "neighbours": {"Ca": "1 Ag at 2.97 Å, 4 Si at 3.03 Å, 6 Al (2 at 3.19 and 4 at 3.41 Å) and 4 Ca at 3.57 Å", "Ag": "6 Al at 2.79 Å and 3 Ca at 2.97 Å", "Al": "2 Si at 2.68 Å, 2 Ag at 2.79 Å, 2 Al at 2.92 Å and 6 Ca (2 at 3.19 and 4 at 3.41 Å)", "Si": "3 Al at 2.68 Å and 6 Ca at 3.03 Å"}, "lowest_mixture_of_other_formulas": [{"formula": "Ca3Ag2Al7", "space_group": "R-3m", "share_of_atoms": 0.533, "formation_energy_eV_per_atom": -0.338, "structure_is_from": "the Materials Project"}, {"formula": "CaSi", "space_group": "Cmcm", "share_of_atoms": 0.267, "formation_energy_eV_per_atom": -0.609, "structure_is_from": "the Materials Project"}, {"formula": "Ca2AgSi3", "space_group": "Fmmm", "share_of_atoms": 0.133, "formation_energy_eV_per_atom": -0.516, "structure_is_from": "the Materials Project"}, {"formula": "CaAlSi", "space_group": "P-6m2", "share_of_atoms": 0.067, "formation_energy_eV_per_atom": -0.445, "structure_is_from": "the Materials Project"}], "energy_above_that_mixture_meV_per_atom": -21}, "structure": {"cell": {"a": 6.936, "c": 4.45}, "sites": [["Ca", "3f", 0.4284, 0, 0], ["Ag", "1a", 0, 0, 0], ["Al", "3g", 0.7572, 0, 0.5], ["Si", "2d", "1/3", "2/3", 0.5]], "relaxed_in": "r²SCAN", "before_relaxation": {"source": "a calculated one from the Alexandria database", "space_group": "P-62m", "cell": {"a": 6.951, "c": 4.461}, "sites": [["Ca", "3f", 0.4293, 0, 0], ["Ag", "1a", 0, 0, 0], ["Al", "3g", 0.7553, 0, 0.5], ["Si", "2d", "1/3", "2/3", 0.5]]}}, "notes_on_the_results": {"notes": ["The relaxed crystal is itself among the listed phases, one from Alexandria.", "No moments survive from a start with parallel spins.", "Its electrons could fill whole bands, but these overlap the next by at least 0.74 eV."]}, "run_times": {"relaxation_and_ground_state": ["The learned potential PET-MAD, first guess at the structure, which DFT may not use (9 atoms): 15 s on 4 vCPUs (AMD EPYC).", "r²SCAN single point, 4 runs (9 atoms): from 9 s (200 k-points, light settings) to 19 s (539 k-points) on 4 vCPUs (AMD EPYC), summing to 60 s.", "r²SCAN relaxation (9 atoms, 243 k-points, 5 steps): 18 s on 4 vCPUs (AMD EPYC).", "r²SCAN single point with band energies (9 atoms, 324 k-points, bands at 130 k-points): 13 s on 16 vCPUs (AMD EPYC).", "Together these used 9.7 vCPU-minutes."]}}